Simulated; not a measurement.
{"formula": "C17H15FO3S", "space_group": "P-1", "property": "refractive index and optical absorption", "method": {"name": "r²SCAN+rVV10 by independent particles, moved to HSE06's gap, without excitons, local fields, phonons or spin–orbit coupling", "program": "dft", "known_error": "In our tests on three crystals of molecules or rare-gas atoms the refractive index was 6 to 9% too high, partly because their relaxed cells are denser than the measured ones."}, "notes": ["Local fields, which are strong in a molecule or a molecular ion, would lower the index most along its bonds, and can halve the birefringence, though they hardly changed a carbonate's.", "The onsets rest on HSE06's gap, which is too narrow in such crystals, and leave out excitons, which lower a real edge and so take back much of that error, or reverse it. In our two tests, that gap lay 0.3 and 0.4 eV above the measured edge of absorption.", "Coordinates of k are in the reciprocal axes of the conventional cell.", "The remaining notes are on the crystal's structure and ground state.", "In a crystal of molecules, the gap in r²SCAN+rVV10 was typically 35 to 45% narrower than by G₀W₀ in our tests."], "values": {"refractive_index_at_long_wavelengths": 1.77, "electronic_permittivity": 3.14, "refractive_index_at_589_nm": 1.82, "refractive_index_at_589_nm_by_polarisation": {"at 32° from a": 1.68, "at 42° from b": 1.81, "at 24° from c": 1.97}, "birefringence_at_long_wavelengths": 0.249, "birefringence_at_589_nm": 0.288, "abbe_number": 20, "onset_of_direct_absorption_at_1_per_μm_eV": 4.1, "onset_above_band_gap_eV": 0.02, "onset_of_direct_absorption_at_10_per_μm_eV": 4.16, "direct_absorption_at_589_nm_per_μm": 0, "efficiency_of_an_ideal_solar_cell_0.5_μm_thick_by_direct_absorption_percent": 0.0}, "structure": {"cell": {"a": 7.746, "b": 9.621, "c": 11.281, "alpha": 65.96, "beta": 82.46, "gamma": 67.6}, "sites": [["C", "2i", 0.0689, 0.055, 0.2253], ["C", "2i", 0.0996, 0.1856, 0.3811], ["C", "2i", 0.126, 0.4883, 0.2341], ["C", "2i", 0.1314, 0.0629, 0.3392], ["C", "2i", 0.1766, 0.511, 0.1064], ["C", "2i", 0.1965, 0.5452, 0.3052], ["C", "2i", 0.2015, 0.114, 0.5027], ["C", "2i", 0.2306, 0.17, 0.5917], ["C", "2i", 0.2184, 0.1107, 0.9025], ["C", "2i", 0.2874, 0.9482, 0.5256], ["C", "2i", 0.2975, 0.5934, 0.0477], ["C", "2i", 0.3217, 0.6242, 0.2482], ["C", "2i", 0.3445, 0.0582, 0.7013], ["C", "2i", 0.3696, 0.6459, 0.1208], ["C", "2i", 0.3701, 0.1156, 0.801], ["C", "2i", 0.3989, 0.8339, 0.6336], ["C", "2i", 0.4263, 0.8924, 0.7212], ["H", "2i", 0.003, 0.1766, 0.152], ["H", "2i", 0.032, 1.0065, 0.746], ["H", "2i", 0.0796, 0.1826, 0.8563], ["H", "2i", 0.1214, 0.4665, 0.0517], ["H", "2i", 0.1539, 0.5303, 0.4035], ["H", "2i", 0.1874, 0.9835, 0.1848], ["H", "2i", 0.1666, 0.2975, 0.5776], ["H", "2i", 0.2242, -0.0142, 0.9585], ["H", "2i", 0.2352, 0.1611, 0.9693], ["H", "2i", 0.3346, 0.6164, 0.9475], ["H", "2i", 0.3802, 0.6682, 0.3016], ["H", "2i", 0.3662, 0.2409, 0.7525], ["H", "2i", 0.4615, 0.7062, 0.6488], ["H", "2i", 0.5068, 0.0401, 0.8502], ["H", "2i", 0.5137, 0.8076, 0.8076], ["O", "2i", 0.1299, 0.5519, 0.5958], ["O", "2i", 0.1455, 0.5889, 0.7999], ["O", "2i", 0.2443, 0.9182, 0.4263], ["S", "2i", 0.0361, 0.6098, 0.6954], ["F", "2i", 0.4905, 0.7221, 0.0644]], "relaxed_in": "r²SCAN+rVV10", "starting_structure": "a measured one from the Crystallography Open Database"}, "ground_state": {"method": "r²SCAN+rVV10", "program": "dft", "energy_above_hull_meV_per_atom": 217, "magnetic_order": "none"}, "notes_on_the_results": {"notes": ["Every transition is moved up by 0.71 eV, which makes the least direct gap 4.10 eV, as in HSE06. The band gap in HSE06 is 4.07 eV, and without phonons nothing is absorbed between the two.", "The transition across r²SCAN+rVV10's least direct gap, at a point near k = (0.45, 0.56, 0.36), is weak: its Kane energy 2|p|²/m is 0.30 eV, as a mean over polarisations. The first transition at that point whose mean Kane energy is 1 eV or more lies 0.85 eV higher. But absorption is strong just above that gap, so the transition across the least direct gap doesn't describe the edge.", "Some polarisation reaches 1 per μm at 4.10 eV, and at 4.39 eV all of them do, a spread of 0.29 eV. The first polarisation lies at 34° from b and the last nearly perpendicular to the bc plane, 69° apart.", "Up to 11 eV, the mean ε₂, smoothed by 0.1 eV, has peaks of 3.8 at 5.4 eV, 4.3 at 5.9 eV and 0.96 at 8.0 eV.", "The remaining notes are on the crystal's structure and ground state.", "Its volume ends 6% smaller than in the measured structure from which it began. The calculation leaves out thermal and zero-point expansion."]}, "run_times": {"this_property": ["HSE06 single point with band energies (74 atoms, 12 k-points, bands at 9 k-points): 54 s on 32 vCPUs (Intel Xeon).", "r²SCAN+rVV10 single point with independent-particle optics (74 atoms, 36 k-points, 289 bands, k·p interpolation between the k-points): 2.3 min on 16 vCPUs (Intel Xeon).", "r²SCAN+rVV10 single point with independent-particle optics (74 atoms, 36 k-points, 1 k-point for the optics, 102 empty bands): 80 s on 16 vCPUs (Intel Xeon).", "Together these used 87 vCPU-minutes."]}}